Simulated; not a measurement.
{"series": "on several surfaces: TiBr₄ binds at X–H and loses Br as HBr", "what_changes": "the surface", "about": "These values are gathered from the members' own records, and the series may have further members that aren't given here. A pair of members is compared in the methods that have both. The methods disagree on it if two put it in opposite orders, each by more than any stated margin, and it's otherwise too close to tell if one is within that margin. Signs are counted likewise. A percentage is null where the mean size is within the margin. Agreement between methods doesn't show that they're right.", "quantities": [{"quantity": "the barrier from the lowest earlier minimum on the surface to the saddle, in eV"}, {"quantity": "the largest rise on the whole way from the reactants to the products, any desorption included, in eV", "methods_and_checks": ["Plane-wave PAW DFT on slabs in the DFT code, with no zero-point terms. A learned potential proposed the structures, r²SCAN+rVV10 converged them, and any other method is a single point on those. This sort of step missed our check against measurements. Against 4 measured apparent activation energies, of silanes with silica's OH and of water with Al–CH₃, with zero-point terms added, r²SCAN+rVV10 was off by 0.27 eV on average (31% of their mean size), and too low in 2. On the same structures the error was 0.26 eV (30%) in HSE06-D3(BJ), 0.28 eV (33%) in rev-vdW-DF2, 0.48 eV (56%) in RPBE. Of 5 differences over 0.3 eV between those cases, r²SCAN+rVV10 had the right sign in 3, and was off by 0.45 eV (55%) on average. One reference was measured in supercritical CO₂, and one is our slope through two measured rates. No barrier of a metal precursor, or on a nitride, was checked. As a rough test of energies, one molecule's ligand exchanges in r²SCAN+rVV10 released this share of a whole cycle's measured heat, which includes the film's condensation: 72% for Al₂O₃. RPBE has no dispersion term, so can put a state that dispersion binds, as it does a large adsorbed molecule, far too high. The methods' agreement is therefore also counted without it."], "members": [{"member": "TiN(111), with a full layer of NH in the places of the next N", "note": "Its own record lists a doubt. Its largest rise ends at a product far above its lowest.", "r²SCAN+rVV10": 1.1, "rev-vdW-DF2": 1.02, "RPBE": 1.57}, {"member": "hydroxylated anatase TiO₂(001), with 4.7 terminal OH per nm²", "note": "Its own record lists a doubt.", "r²SCAN+rVV10": 0.92, "HSE06-D3(BJ)": 1.13, "rev-vdW-DF2": 0.81, "RPBE": 1.59, "ωB97M-V": 0.98}], "agreement": {"margin": 0.03, "all methods but RPBE": {"on_each_member's_sign": {"agree": 2, "disagree": 0}, "on_each_pair's_order": {"agree": 1, "disagree": 0}}, "all methods": {"on_each_member's_sign": {"agree": 2, "disagree": 0}, "on_each_pair's_order": {"agree": 0, "disagree": 0, "too_close_to_tell": 1}}, "rev-vdW-DF2 against r²SCAN+rVV10": {"on_each_member's_sign": {"agree": 2, "disagree": 0}, "on_each_pair's_order": {"agree": 1, "disagree": 0}, "mean_difference": -0.095, "mean_absolute_difference_as_percent_of_the_mean_size": 9.4, "mean_absolute_difference_in_changes_between_members_as_percent_of_their_mean_size": 16.7}, "RPBE against r²SCAN+rVV10": {"on_each_member's_sign": {"agree": 2, "disagree": 0}, "on_each_pair's_order": {"agree": 0, "disagree": 0, "too_close_to_tell": 1}, "mean_difference": 0.57, "mean_absolute_difference_as_percent_of_the_mean_size": 56.4, "mean_absolute_difference_in_changes_between_members_as_percent_of_their_mean_size": 111.1}}}, {"quantity": "the saddle's energy from the gas, in eV"}, {"quantity": "the adsorption energy, in eV", "methods_and_checks": ["Plane-wave PAW DFT on slabs in the DFT code, with no zero-point terms. A learned potential proposed the structures, r²SCAN+rVV10 converged them, and any other method is a single point on those. This sort of step missed our check against measurements. Against 4 measured apparent activation energies, of silanes with silica's OH and of water with Al–CH₃, with zero-point terms added, r²SCAN+rVV10 was off by 0.27 eV on average (31% of their mean size), and too low in 2. On the same structures the error was 0.26 eV (30%) in HSE06-D3(BJ), 0.28 eV (33%) in rev-vdW-DF2, 0.48 eV (56%) in RPBE. Of 5 differences over 0.3 eV between those cases, r²SCAN+rVV10 had the right sign in 3, and was off by 0.45 eV (55%) on average. One reference was measured in supercritical CO₂, and one is our slope through two measured rates. No barrier of a metal precursor, or on a nitride, was checked. As a rough test of energies, one molecule's ligand exchanges in r²SCAN+rVV10 released this share of a whole cycle's measured heat, which includes the film's condensation: 72% for Al₂O₃. RPBE has no dispersion term, so can put a state that dispersion binds, as it does a large adsorbed molecule, far too high. The methods' agreement is therefore also counted without it."], "members": [{"member": "TiN(111), with a full layer of NH in the places of the next N", "note": "Its own record lists a doubt. Its largest rise ends at a product far above its lowest.", "r²SCAN+rVV10": -1.24, "rev-vdW-DF2": -0.95, "RPBE": -0.25}, {"member": "hydroxylated anatase TiO₂(001), with 4.7 terminal OH per nm²", "note": "Its own record lists a doubt. In its adsorbed state a bond of the surface's own has already changed.", "r²SCAN+rVV10": -0.95, "HSE06-D3(BJ)": -1.31, "rev-vdW-DF2": -0.65, "RPBE": 0.45, "ωB97M-V": -1.09}], "agreement": {"margin": 0.03, "all methods but RPBE": {"on_each_member's_sign": {"agree": 2, "disagree": 0}, "on_each_pair's_order": {"agree": 1, "disagree": 0}}, "all methods": {"on_each_member's_sign": {"agree": 1, "disagree": 1}, "on_each_pair's_order": {"agree": 1, "disagree": 0}}, "rev-vdW-DF2 against r²SCAN+rVV10": {"on_each_member's_sign": {"agree": 2, "disagree": 0}, "on_each_pair's_order": {"agree": 1, "disagree": 0}, "mean_difference": 0.295, "mean_absolute_difference_as_percent_of_the_mean_size": 26.9, "mean_absolute_difference_in_changes_between_members_as_percent_of_their_mean_size": 3.4}, "RPBE against r²SCAN+rVV10": {"on_each_member's_sign": {"agree": 1, "disagree": 1}, "on_each_pair's_order": {"agree": 1, "disagree": 0}, "mean_difference": 1.19, "mean_absolute_difference_as_percent_of_the_mean_size": 109.1, "mean_absolute_difference_in_changes_between_members_as_percent_of_their_mean_size": 141.4}}}, {"quantity": "the reaction energy, in eV", "methods_and_checks": ["Plane-wave PAW DFT on slabs in the DFT code, with no zero-point terms. A learned potential proposed the structures, r²SCAN+rVV10 converged them, and any other method is a single point on those. This sort of step missed our check against measurements. Against 4 measured apparent activation energies, of silanes with silica's OH and of water with Al–CH₃, with zero-point terms added, r²SCAN+rVV10 was off by 0.27 eV on average (31% of their mean size), and too low in 2. On the same structures the error was 0.26 eV (30%) in HSE06-D3(BJ), 0.28 eV (33%) in rev-vdW-DF2, 0.48 eV (56%) in RPBE. Of 5 differences over 0.3 eV between those cases, r²SCAN+rVV10 had the right sign in 3, and was off by 0.45 eV (55%) on average. One reference was measured in supercritical CO₂, and one is our slope through two measured rates. No barrier of a metal precursor, or on a nitride, was checked. As a rough test of energies, one molecule's ligand exchanges in r²SCAN+rVV10 released this share of a whole cycle's measured heat, which includes the film's condensation: 72% for Al₂O₃. RPBE has no dispersion term, so can put a state that dispersion binds, as it does a large adsorbed molecule, far too high. The methods' agreement is therefore also counted without it."], "members": [{"member": "TiN(111), with a full layer of NH in the places of the next N", "note": "Its own record lists a doubt. Its largest rise ends at a product far above its lowest.", "r²SCAN+rVV10": -0.91, "rev-vdW-DF2": -0.77, "RPBE": 0.37}, {"member": "hydroxylated anatase TiO₂(001), with 4.7 terminal OH per nm²", "note": "Its own record lists a doubt.", "r²SCAN+rVV10": -0.45, "HSE06-D3(BJ)": -0.73, "rev-vdW-DF2": -0.27, "RPBE": 0.42, "ωB97M-V": -0.61}], "agreement": {"margin": 0.03, "all methods but RPBE": {"on_each_member's_sign": {"agree": 2, "disagree": 0}, "on_each_pair's_order": {"agree": 1, "disagree": 0}}, "all methods": {"on_each_member's_sign": {"agree": 0, "disagree": 2}, "on_each_pair's_order": {"agree": 1, "disagree": 0}}, "rev-vdW-DF2 against r²SCAN+rVV10": {"on_each_member's_sign": {"agree": 2, "disagree": 0}, "on_each_pair's_order": {"agree": 1, "disagree": 0}, "mean_difference": 0.16, "mean_absolute_difference_as_percent_of_the_mean_size": 23.5, "mean_absolute_difference_in_changes_between_members_as_percent_of_their_mean_size": 8.7}, "RPBE against r²SCAN+rVV10": {"on_each_member's_sign": {"agree": 0, "disagree": 2}, "on_each_pair's_order": {"agree": 1, "disagree": 0}, "mean_difference": 1.07, "mean_absolute_difference_as_percent_of_the_mean_size": 158.1, "mean_absolute_difference_in_changes_between_members_as_percent_of_their_mean_size": 89.1}}}]}